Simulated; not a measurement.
{"formula": "CdIn4P4Se", "space_group": "R3m", "property": "point defect", "of": {"defect": "P vacancy", "site": ["P", "3a", 0, 0, 0.0484]}, "method": {"name": "r²SCAN+rVV10 supercell at one k-point, searched from several starting structures in PBEsol, corrected for its size, and set against HSE06's band edges", "program": "VASP 6.6.1, with our DFT code for the band edges and the permittivity, and pydefect 0.10.1 for the correction", "known_error": "Seven anion vacancies' levels were 0.6 eV from measured ones on average; formation energies were 0.5 eV off for Schottky and Frenkel pairs, nearly all in halides, and a like calculation of neutral oxygen vacancies was 0.8 eV off."}, "notes": ["Charges from +3 to −1 were calculated, in a supercell of 70 atoms whose images lie 11.1 Å apart. There, at one mean-value k-point, away from Γ, VASP relaxed 15 defect structures with PBEsol, and then, with r²SCAN+rVV10, the best at each charge that the defect held. A relaxation stops, often at its first step in the second functional, once it is predicted to gain under 4 meV more in the first or 8 meV in the second, and that gain is counted. One that runs out of steps may have up to 50 meV left. The size correction (after Kumagai and Oba) uses a static permittivity of 12.1 to 12.2 by axis. Of three sites it is on the one that is lowest at a charge of +3, by 0.62 and 0.77 eV in PBEsol. Its other charges were started only there, and on another site its levels may differ. Of the four sites that P has, only three were calculated."], "caution": "Some of these results are doubtful; see the notes after them.", "structure": {"cell": {"a": 4.178, "c": 51.618}, "sites": [["Cd", "3a", 0, 0, 0], ["In", "3a", 0, 0, 0.1957], ["In", "3a", 0, 0, 0.3977], ["In", "3a", 0, 0, 0.5945], ["In", "3a", 0, 0, 0.7967], ["P", "3a", 0, 0, 0.0484], ["P", "3a", 0, 0, 0.2455], ["P", "3a", 0, 0, 0.4475], ["P", "3a", 0, 0, 0.8464], ["Se", "3a", 0, 0, 0.645]], "relaxed_in": "r²SCAN+rVV10", "starting_structure": "a calculated one, made by putting other elements into a structure from the Materials Project or the Crystallography Open Database and relaxing it with the learned potential PET-OMat"}, "values": {"host_band_gap_eV": 1.25, "stable_charges": [3, 1, -1], "further_charges_may_be_stable": true, "transition_levels": [{"charges": "+3/+1", "above_valence_band_eV": 0.15, "below_conduction_band_eV": 1.1}, {"charges": "+1/-1", "above_valence_band_eV": 1.01, "below_conduction_band_eV": 0.24}], "formation_energy_with_fermi_level_at_valence_band_top_eV": {"+3": 0.66, "+2": 1.08, "+1": 0.96, "0": 1.99, "-1": 2.98}, "formation_energy_with_fermi_level_in_mid_gap_eV": 1.58, "growth_for_these_energies": {"favours_the_defect": "most", "chemical_potentials_from_elements_at_0_K_eV": {"P": -0.7}, "in_equilibrium_with": ["the phases into which the crystal would decompose, in its place", "elemental In", "solid InP from the Materials Project"]}, "opposite_growth": {"chemical_potentials_from_elements_at_0_K_eV": {"P": 0.0}, "in_equilibrium_with": ["the phases into which the crystal would decompose, in its place", "elemental P"], "adds_to_formation_energy_eV": 0.7}, "capture_of_a_carrier": {"charge_before": 3, "captures": "electron", "zero_phonon_line_eV": 0.83, "relaxation_energy_eV": 0.44, "mean_phonon_energy_meV": 13, "huang_rhys_factor": 33.8, "classical_barrier_to_nonradiative_capture_eV": 0.09, "emission_peak_if_radiative_eV": 0.39, "emission_width_at_300_K_eV": 0.36}}, "ground_state": {"method": "r²SCAN+rVV10", "program": "our DFT code", "energy_above_hull_meV_per_atom": 11, "magnetic_order": "none"}, "notes_on_the_results": {"notes": ["Aligned by the mean electrostatic potential, HSE06's valence-band top lies 0.22 eV below r²SCAN+rVV10's, and its conduction-band bottom 0.13 eV above r²SCAN+rVV10's, whose gap is 0.89 eV with the supercell's settings. Unless it is said below, a deep level stays put while those edges move, so its depth changes by that edge's shift.", "The level (+3/+1) takes more than one electron at once (negative U), and there the charge +2 lies 0.27 eV higher. The level (+1/−1) takes more than one electron at once, but there the charge 0 lies 0.01 eV higher, so near that a negative U isn't shown.", "At a charge of +3, its nearest Cd (at first 2.50 Å away) moves about 0.85 Å outwards, and its 3 nearest In (at first 2.55 Å away) move about 0.55 Å outwards. At a charge of +1, its nearest Cd (at first 2.50 Å away) moves about 0.85 Å inwards, and its 3 nearest In (at first 2.55 Å away) move by up to 0.4 Å outwards and 0.1 Å inwards. At a charge of −1, its nearest Cd (at first 2.50 Å away) moves about 0.65 Å inwards, and its 3 nearest In (at first 2.55 Å away) move about 0.3 Å inwards.", "These energies put the crystal 11 meV per atom above its competing phases of other formulas, which is within the functional's error, so it is taken as level with them, which narrows the chemical potentials' range or fixes them.", "At a charge of +3 the defect can capture an electron from the conduction-band bottom, which frees 0.83 eV. The atoms then move, by 7.6 amu^½ Å in mass-weighted distance, and give 0.44 eV to phonons, so the emission peaks at 0.39 eV. By the forces that set off that motion, the phonons' mean energy is 13 meV, and so the Huang–Rhys factor is 34. That makes the band 0.18 eV wide at half its height in the cold, and 0.36 eV at 300 K. The two states' parabolas cross 0.09 eV up, which is the classical barrier to capture without light. Any error in HSE06's gap passes into these energies. This capture is at the level (+3/+2), 0.42 eV above the valence-band top and 0.83 eV below the conduction-band bottom. That isn't among the levels above, since the state at a charge of +2 misses being stable by 0.27 eV where it comes nearest. In that state, with one unpaired electron and 46% of the atoms' spin on three In, its nearest Cd (at first 2.50 Å away) moves about 0.65 Å outwards, and its 3 nearest In (at first 2.55 Å away) move about 0.2 Å outwards. Stiff modes rule the phonons' mean energy, so the Huang–Rhys factor is a lower bound. In our tests in GaN, this method's emission peaks were 0.15 to 0.9 eV too low.", "That near the valence-band top, and at so high a charge, (+3/+1) may not lie in the gap at all, given the error of the correction for the cell's size.", "With the Fermi level at the valence-band top, Se on P's site and a distant vacancy of Se together cost 0.8 eV less, so there this vacancy may turn into such a pair. A separate search, for the crystal's doping limits, found this defect lower, with a formation energy at the valence-band top of 2.62 eV at a charge of −1, though perhaps on another site. So a stable charge or a level may be missing or wrong here.", "The level (+3/+1) lies inside r²SCAN's own valence band, and would leave the gap if it moved with that edge to HSE06's.", "The remaining notes are on the crystal's structure and ground state.", "At its size, the gap in r²SCAN+rVV10 is typically 20 to 40% too narrow, by our tests, and can be under half the real one."]}, "run_times": {"this_property": ["Our DFT code, r²SCAN single point, 2 runs (10 atoms): 10 s (49 k-points) and 15 s (196 k-points) on 4 vCPUs.", "Our DFT code, r²SCAN single point with band energies, 2 runs (10 atoms, 121 k-points): 14 s (bands at 3 k-points) and 24 s (bands at 72 k-points) on 4 vCPUs (AMD EPYC).", "Our DFT code, HSE06 single point with band energies (10 atoms, 100 k-points, bands at 1 k-point): 2.1 min on 16 vCPUs (AMD EPYC).", "Our DFT code, r²SCAN single point with band energies (10 atoms, 100 k-points, bands at 4 k-points): 13 s on 4 vCPUs (AMD EPYC).", "Our DFT code, r²SCAN DFPT Γ-point phonons, permittivity and Born charges with their ground state (10 atoms, 121 k-points, 484-point k-mesh for the density and further k-points of its own for the field's response): 2.1 min on 16 vCPUs (AMD EPYC).", "pydefect, finite-size charge corrections, 18 runs: 2 to 4 s each on 4 vCPUs, summing to 46 s.", "Its runs, timed or not, include those on the perfect crystal, and any on an element, but not those behind its hull of competing phases."]}}